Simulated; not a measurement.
{"formula": "MnSi", "space_group": "P2_13", "property": "the band gap in LAK, TASK, mTASK or HLE17, semilocal stand-ins for a hybrid", "method": {"name": "a meta-GGA made for gaps, starting from the crystal as relaxed in r²SCAN", "program": "VASP 6.6.1", "settings": {"functional": "HLE17"}, "run_in": "HLE17", "in_general": "Each meta-GGA is self-consistent on the ground state's structure and magnetic order, without spin–orbit coupling. In our tests against measured gaps, mean errors for s–p semiconductors and wide-gap insulators were: TASK +0.1 and −0.5 eV, mTASK +0.4 and +0.5, LAK −0.2 and −2.4, HLE17 −0.3 and −1.7, and r²SCAN −0.6 and −2.5. All were low for oxides with empty d shells, and TASK averaged −0.7 in oxides and fluorides. VASP gives the levels, and our own scripts find the band edges. Any check in GPAW calls Libxc through a wrapper of our own for LAK and HLE17, and makes some of its PAW files afresh.", "caveats": ["HLE17's authors scaled its exchange and correlation empirically, partly to match semiconductors' measured band gaps, and this crystal may have been among those used."]}, "values": {"band_gap_in_HLE17_in_eV": 0, "excess_of_the_least_direct_gap_over_the_band_gap_in_HLE17_in_eV": null}, "structure": {"cell": {"a": 4.556}, "sites": [["Mn", "4a", 0.1109, 0.1109, 0.1109], ["Si", "4a", 0.4047, 0.4047, 0.4047]], "relaxed_in": "r²SCAN", "starting_structure": "a measured one from the Crystallography Open Database"}, "notes_on_the_results": {"notes": ["Band gap in HLE17, by VASP, on the structure and in the magnetic order that r²SCAN gave: none, so it is a metal. It keeps the ground state's symmetry and order of moments, so a gapped state with the orbitals or the charges ordered otherwise would be missed.", "Band gap in r²SCAN itself, by our DFT code in the ground state: none, so it is a metal.", "Moments within atomic spheres in HLE17: Mn 2.55 μB (r²SCAN has 2.19), Si 0.22 μB (r²SCAN has 0.13)."]}, "run_times": {"this_calculation": ["VASP, HLE17 ground state and band-edge search, including its r²SCAN start (8 atoms, 250 k-points, spin-polarised): 3.9 min on 16 vCPUs (AMD EPYC)."]}}